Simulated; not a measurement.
{"title": "Selective deposition: the packing of a layer of SiMe₃(NMe₂) [(dimethylamino)trimethylsilane] on Cu₂O(100) with 5.6 bridging OH per nm² (a model of copper's native oxide)", "series": [{"series": "Selective deposition: a layer of SiMe₃(NMe₂) [(dimethylamino)trimethylsilane] on each surface", "what_changes": "the surface"}, {"series": "Selective deposition: a layer of each inhibitor on Cu₂O(100) with 5.6 bridging OH per nm² (a model of copper's native oxide)", "what_changes": "the inhibitor"}], "layer": "a layer of SiC₃H₉ from SiMe₃(NMe₂), held by Si–O bonds, in place of some of the face's H", "equation": "SiMe₃(NMe₂) + H* → SiC₃H₉* + C₂H₇N", "notation": "A star marks what is bound to the surface.", "method": {"slab": "The slab was cut from the bulk crystal, with 4 planes of Cu, and an H on each outer O of both sides, so that every Cu is Cu(I) with two bonds. The whole slab was relaxed, and its lower half then held. Three anneals of 1.5 ps from 550 K in r²SCAN+rVV10 found no lower form. For this record DFT relaxed all but the 56 held atoms of the slab's 120 (Cu₆₄H₁₆O₄₀), in a periodic cell of 11.96 by 11.96 Å at 90° (1.43 nm²) that is 27.5 Å high.", "dft": "Plane-wave PAW DFT, with a cutoff of 540 eV (around which the plane waves fade out), the Γ point alone, Gaussian smearing of 0.01 eV and a dipole correction. Each gas is one molecule in a box, at the same cutoff. Structures were converged on r²SCAN+rVV10's own forces, nearly always to 0.04 eV/Å, and to 0.1 unless a doubt says otherwise, by our optimiser, in which a learned potential only chooses the next point. Each energy is then a single point with a search for lower electronic states, magnetic ones included. The values in HSE06-D3(BJ), optB88-vdW and rev-vdW-DF2 are such single points on r²SCAN+rVV10's structures, and not those methods' own minima or saddles.", "form": "Its form is the product of a first reaction on the clean face: exchange of its NMe₂ with the face's O–H. Our rule on r²SCAN+rVV10's rates picked it as the likeliest to last, of the forms that were calculated.", "search": "Molecules were added one at a time, from 405 starts in all, which the potential PET-MAD (PET-MAD-S 1.6, learned from r²SCAN without spin), with D3(BJ) added, relaxed and ranked. In that search each took the lowest site that was left, and the earlier ones kept theirs, though DFT may have preferred other sites at each coverage. The best were also annealed from 450 K with a second learned potential. At each listed coverage DFT took a few steps from the best few of each search, and relaxed the lowest. A lower packing may exist.", "lower_forms": "In r²SCAN+rVV10, the search for a precursor's reactions on this layer found the layer with a hole 0.12 eV lower. DFT relaxed each such form, in which molecules or protons have moved. The energies below are the lowest forms', but the structures, their other properties and the run times are the first search's."}, "known_errors": ["This method's transition states missed our check against measurements: r²SCAN+rVV10 put 18 of 19, mostly of small molecules on silicon and metals, lower against the gas than experiments do, and was off by 0.38 eV on average (76% of their mean size, or 3.7 decades in a rate at 250 °C), and rev-vdW-DF2 by 0.30 eV (59%). A second check judged r²SCAN+rVV10's mean errors by pass marks that we fixed beforehand. Its measurements are mostly of small molecules, and its desorptions mostly of weakly bound ones, near 200 K. The 55 free-energy barriers to desorption from metals were 22% off, mostly too high, which passes, but is no better than guessing one value for all (rev-vdW-DF2 was 30% off, mostly too low, and misses). Without Au and Ag r²SCAN+rVV10's error is 32%, which would miss. The 31 on bare oxides and graphite were 18% off, which passes (rev-vdW-DF2 was 29% off, and misses). The 20 prefactors of desorption were 1.5 decades off, mostly too high, which only just passes, but is no better than guessing one value for all. The 16 free-energy barriers to a first reaction on metals were 26% off, mostly too low, which misses (rev-vdW-DF2 was 26% off, mostly too low, and misses). The 14 free-energy barriers to a layer's decomposition on metals were 51% off, mostly too high, which misses, and is no better than guessing one value for all (rev-vdW-DF2 was 50% off, and misses). The worst was four times too high, in a perfect layer that left its fragments no free site, and 3 more layers gave no value. The 10 chances that a precursor reacts at a collision were 4.2 decades off, too high in 8, which misses, and is no better than guessing one value for all (rev-vdW-DF2 was 4.0 decades off, too high in 8, and misses). About half of those references are our estimates from the dose that saturates a face, whereas the calculation is for its best site. The 12 chances that H₂ or CH₄ reacts at a collision with a metal were 1.6 decades off, too high in 12, which passes (rev-vdW-DF2 was 1.0 decades off, too high in 10, and passes). The 43 full layers' densities were 27% off, which misses. On metals the outcome was right for 42 of 43 molecules that react on heating, and 18 of 27 that leave whole, which misses. Another 5 of its slowest cases hadn't ended. No rate was checked for a precursor of Mo, Ru or Hf, on a native oxide, or for any precursor on a layer.", "Of 30 random early layers that were searched again, twice as hard and from another seed, 28 (nine on conductors) were compared in r²SCAN+rVV10, as the other two had since been given another form. The full layer's count changed in 10 (36%), by one molecule in seven and by two in three, so its density is rough. At the same coverage the mean energy of adding moved by 0.05 eV on average (4% of its mean size), either way. The first molecule's moved by over 0.1 eV in five, and by 0.69 eV (32%) at most.", "A real native oxide is disordered, can have Cu(II) at its top, and has the metal beneath it. This slab has none of those, and no Cu that lacks a bond.", "Every molecule takes one form, that of the first on the clean face, and counts only if it lies about as close to the face as that. Later reactions, such as further bonds to the face or cross-links, are left out, as are the barriers to adding each molecule. The cell holds a whole number of molecules, so the density comes in steps of 0.70 per nm². A real layer has disorder and gaps that so small a cell can't show.", "Energies are electronic ones, extrapolated to no smearing, with no zero-point, thermal or entropy terms and no spin–orbit coupling. They hold for this slab and coverage, and the slab's size wasn't varied for this case.", "These are calculated steps on ideal slabs, and no forecast of whether or where a film grows, even where the methods agree. A rule that we built on such steps called 22 of 50 published cases of selective deposition rightly (44%), where always saying “no selectivity” gets 25."], "coverages": {"about": "An energy of adding is the equation's, for each molecule that was added since the row before, and is negative where that is favourable. Heights are those of each molecule's top atom above the clean face's four highest heavy atoms. The hidden share and the widest opening (a circle's diameter) are of the molecules' van der Waals spheres, seen from straight above. The spacing is the mean distance to the nearest molecule's foot. Charges are Bader's, for each molecule's largest fragment. All but the energies are r²SCAN+rVV10's.", "in_order": [{"molecules": 0, "per_nm2": 0.0, "protons_on_the_face": {"O–H": 8}, "dipole_e_Å": 0.01, "levels_from_the_vacuum_eV": {"highest_filled": -4.16, "lowest_empty": -3.01}}, {"molecules": 1, "per_nm2": 0.7, "energy_of_adding_eV": {"r²SCAN+rVV10": -1.06, "rev-vdW-DF2": -0.91, "optB88-vdW": -1.04, "HSE06-D3(BJ)": -1.21}, "bonds_to_the_face": {"Si–O": {"for_each_molecule": 1.0, "mean_Å": 1.65}}, "heights_Å": [3.3], "spacing_Å": 12.0, "hidden_share": 0.23, "widest_opening_Å": 9.9, "charge_e": 0.82, "protons_on_the_face": {"O–H": 7}, "dipole_e_Å": 0.1, "levels_from_the_vacuum_eV": {"highest_filled": -4.04, "lowest_empty": -2.88}}, {"molecules": 2, "per_nm2": 1.4, "bonds_to_the_face": {"Si–O": {"for_each_molecule": 1.0, "mean_Å": 1.65}}, "heights_Å": [3.3, 3.3], "spacing_Å": 8.5, "hidden_share": 0.47, "widest_opening_Å": 5.0, "charge_e": 0.82, "protons_on_the_face": {"O–H": 6}, "dipole_e_Å": 0.18, "levels_from_the_vacuum_eV": {"highest_filled": -3.95, "lowest_empty": -2.79}}, {"molecules": 3, "per_nm2": 2.1, "bonds_to_the_face": {"Si–O": {"for_each_molecule": 1.0, "mean_Å": 1.66}}, "heights_Å": [3.4, 3.4, 3.5], "spacing_Å": 6.0, "hidden_share": 0.67, "widest_opening_Å": 4.6, "charge_e": 0.82, "protons_on_the_face": {"O–H": 5}, "dipole_e_Å": 0.18, "levels_from_the_vacuum_eV": {"highest_filled": -3.94, "lowest_empty": -2.78}}, {"molecules": 4, "per_nm2": 2.8, "is": "the full layer", "bonds_to_the_face": {"Si–O": {"for_each_molecule": 1.0, "mean_Å": 1.66}}, "heights_Å": [3.2, 3.2, 3.4, 3.4], "spacing_Å": 5.8, "hidden_share": 0.88, "widest_opening_Å": 1.2, "charge_e": 0.82, "protons_on_the_face": {"O–H": 4}, "dipole_e_Å": 0.27, "levels_from_the_vacuum_eV": {"highest_filled": -3.82, "lowest_empty": -2.66}}, {"molecules": 5, "per_nm2": 3.5, "is": "one more than the full layer", "bonds_to_the_face": {"Si–O": {"for_each_molecule": 1.0, "mean_Å": 1.66}}, "heights_Å": [3.0, 3.6, 3.7, 3.8, 3.9], "spacing_Å": 4.6, "hidden_share": 0.96, "widest_opening_Å": 1.1, "charge_e": 0.82, "protons_on_the_face": {"O–H": 3}, "dipole_e_Å": 0.14, "levels_from_the_vacuum_eV": {"highest_filled": -3.99, "lowest_empty": -2.85}}]}, "full_layer": {"criterion": "By our own criterion the layer is full once further molecules would each gain over 0.5 eV less than the first, on average. That is the least limit that we use.", "molecules": 4, "per_nm2": 2.8, "count_by_each_method_among_the_listed_coverages": {"r²SCAN+rVV10": 4, "rev-vdW-DF2": 4, "optB88-vdW": 4, "HSE06-D3(BJ)": 4}}, "values": [{"quantity": "the energy of adding the first molecule", "eV": {"r²SCAN+rVV10": -1.06, "rev-vdW-DF2": -0.91, "optB88-vdW": -1.04, "HSE06-D3(BJ)": -1.21}, "agreement": "The slab's 4 methods with dispersion agree on the sign, and span 0.30 eV, or 28% of r²SCAN+rVV10's value."}, {"quantity": "the mean energy of adding a molecule, up to the full layer", "eV": {"r²SCAN+rVV10": -0.97, "rev-vdW-DF2": -0.81, "optB88-vdW": -0.98, "HSE06-D3(BJ)": -1.11}, "agreement": "The slab's 4 methods with dispersion agree on the sign, and span 0.30 eV, or 31% of r²SCAN+rVV10's value."}], "structure": {"about": "The full layer as r²SCAN+rVV10 relaxed it, in Å, without the hydrogens on carbon. The vacuum lies along +z.", "cell_in_the_plane": [[11.96, 0.0], [0.0, 11.96]], "molecules": ["Si 6.28 9.06 16.68; C 4.44 9.08 16.98; C 7.04 7.57 17.51; C 7.07 10.62 17.33", "Si 0.30 8.88 16.68; C 1.08 7.32 17.33; C 1.06 10.37 17.51; C -1.54 8.86 16.98", "Si 5.73 2.90 16.61; C 4.82 1.46 17.38; C 7.56 2.69 16.87; C 5.12 4.50 17.33", "Si -0.25 3.08 16.61; C -0.87 1.48 17.33; C 1.57 3.29 16.88; C -1.17 4.52 17.37"], "atoms_of_the_face_that_they_are_bonded_to": "O 6.53 8.97 15.04; O 5.45 2.93 14.98; O 0.55 8.96 15.04; O -0.53 3.04 14.98"}, "run_times": ["search for a layer's packing with the learned potential PET-MAD and D3(BJ), 5 runs (133 to 185 atoms): 157 to 471 s each on 32 vCPUs (AMD EPYC, Intel Xeon).", "r²SCAN+rVV10 relaxation, with the learned potential PET-MAD choosing the steps, 3 runs (120 to 156 atoms): 28 to 158 s each on 16 vCPUs (AMD EPYC).", "r²SCAN+rVV10 single point, with a search for lower electronic states, 8 runs (120 to 180 atoms): 106 to 545 s each on 16 vCPUs (AMD EPYC, Intel Xeon).", "anneals by molecular dynamics, and relaxations with a learned potential, and not DFT, 5 runs (132 to 180 atoms): 81 to 142 s each on one shared H100.", "r²SCAN+rVV10 start of a relaxation, with the learned potential PET-MAD choosing the steps, 24 runs (132 to 180 atoms): 55 to 163 s each on 16 vCPUs (AMD EPYC).", "r²SCAN+rVV10 relaxation of a molecule in the DFT code, with the learned potential PET-MAD choosing the steps, 2 runs (10 to 22 atoms): 44 to 56 s each on 8 vCPUs (AMD EPYC).", "r²SCAN+rVV10 single point of a molecule in the DFT code, with a search for lower electronic states, 2 runs (10 to 22 atoms): 49 s each on 8 vCPUs (AMD EPYC).", "search for a layer's weakest molecule with the learned potential PET-MAD and D3(BJ) (172 atoms): 86 s on 16 vCPUs (AMD EPYC).", "rev-vdW-DF2 single point, with a search for lower electronic states, 7 runs (120 to 180 atoms): 51 to 134 s each on 16 vCPUs (AMD EPYC).", "optB88-vdW single point, with a search for lower electronic states, 7 runs (120 to 180 atoms): 74 to 118 s each on 16 vCPUs (AMD EPYC, Intel Xeon).", "HSE06-D3(BJ) single point, with a search for lower electronic states, 7 runs (120 to 180 atoms): 21 to 27 s each on one H200.", "rev-vdW-DF2 single point of a molecule in the DFT code, with a search for lower electronic states, 2 runs (10 to 22 atoms): 26 to 31 s each on 8 vCPUs (AMD EPYC).", "optB88-vdW single point of a molecule in the DFT code, with a search for lower electronic states, 2 runs (10 to 22 atoms): 25 to 27 s each on 8 vCPUs (AMD EPYC).", "HSE06-D3(BJ) single point of a molecule in the DFT code, with a search for lower electronic states (22 atoms): 11 s on one H200.", "HSE06-D3(BJ) single point of a molecule in the DFT code, with a search for lower electronic states (10 atoms): 37 s on 8 vCPUs (AMD EPYC)."]}